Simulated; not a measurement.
{"formula": "CsCaIrCl6", "space_group": "P312", "property": "refractive index and optical absorption", "method": {"name": "r²SCAN+rVV10 by independent particles, moved to HSE06's gap, without excitons, local fields, phonons or spin–orbit coupling", "program": "dft", "known_error": "In our tests on 54 crystals with direct gaps over 1.2 eV, it missed the refractive index measured below the gap by 3% on average, while Abbe numbers were about a quarter too high, and absorption near the edge was often only half the measured."}, "notes": ["If p, d or f levels of Ir form a band edge, spin–orbit coupling mixes them, which can brighten a weak or forbidden transition, though not one that parity forbids.", "If this gap lies between the filled and the empty d levels of Ir, excitations within that shell can absorb light far below it.", "The onsets share the error of HSE06's gap. We have no test on such crystals, and in our tests on nine compounds of Pd, Pt or Ir without moments, none an oxide, fluoride or chloride, HSE06 missed the measured gap by 0.3 eV on average, either way.", "Coordinates of k are in the reciprocal axes of the conventional cell.", "The remaining notes are on the crystal's structure and ground state.", "In our tests on compounds of Rh, Ir, Pd, Pt or Au with oxygen or a halogen, the gap in r²SCAN+rVV10 was typically 30 to 50% narrower than HSE06's, which may itself be too wide.", "With spin–orbit coupling a gap in r²SCAN+rVV10 is usually too narrow, so it needn't be nearer the real one than the gap without."], "caution": "Some of these results are doubtful; see the notes after them.", "structure": {"cell": {"a": 6.564, "c": 7.731}, "sites": [["Cs", "1a", 0, 0, 0], ["Ca", "1d", "1/3", "2/3", 0.5], ["Ir", "1f", "2/3", "1/3", 0.5], ["Cl", "6l", 0.3793, 0.0415, 0.6816]], "relaxed_in": "r²SCAN+rVV10", "starting_structure": "a calculated one from the Alexandria database"}, "values": {"refractive_index_at_long_wavelengths": 1.72, "electronic_permittivity": 2.96, "refractive_index_at_589_nm": 1.75, "birefringence_at_long_wavelengths": 0.001, "birefringence_at_589_nm": 0.003, "abbe_number": 32, "onset_of_direct_absorption_at_1_per_μm_eV": 3.91, "onset_above_band_gap_eV": 0.06, "onset_of_direct_absorption_at_10_per_μm_eV": 5.66, "direct_absorption_at_589_nm_per_μm": 0, "efficiency_of_an_ideal_solar_cell_0.5_μm_thick_by_direct_absorption_percent": 0.1}, "ground_state": {"method": "r²SCAN+rVV10", "program": "dft", "energy_above_hull_meV_per_atom": 65, "magnetic_order": "none"}, "notes_on_the_results": {"notes": ["Every transition is moved up by 1.23 eV, which makes the least direct gap 3.88 eV, as in HSE06. The band gap in HSE06 is 3.85 eV, and without phonons nothing is absorbed between the two.", "The transition across r²SCAN+rVV10's least direct gap, at a point near k = (0.44, −0.22, 0.31), is forbidden or nearly so: its Kane energy 2|p|²/m is under 0.01 eV. No transition at that point up to 3.0 eV higher has a mean Kane energy of 1 eV.", "Up to 11 eV, the mean ε₂, smoothed by 0.1 eV, has 5 peaks, of which the lowest in energy and the most prominent are 0.45 at 4.1 eV, 3.7 at 6.3 eV, 7.6 at 7.6 eV and 3.6 at 10.3 eV.", "Spin–orbit coupling, which is left out, narrows the least direct gap by 0.24 eV, and may move the onsets by as much."]}, "run_times": {"this_property": ["HSE06 single point with band energies (9 atoms, 48 k-points, bands at 4 k-points): 20 s on 16 vCPUs (AMD EPYC).", "r²SCAN+rVV10 single point with independent-particle optics (9 atoms, 81 k-points, 100 bands, k·p interpolation between the k-points): 45 s on 4 vCPUs (Intel Xeon).", "r²SCAN+rVV10 single point with independent-particle optics (9 atoms, 81 k-points, 1 k-point for the optics, 31 empty bands): 27 s on 4 vCPUs (Intel Xeon).", "Together these used 10 vCPU-minutes."]}}